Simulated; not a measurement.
{"material": "amorphous Zr₆₆Hf₁₈Mg₁₆ oxide", "family": "amorphous high-κ oxides", "design": {"base": "Zr", "second": "Mg", "second_percent": 16, "third": "Hf", "third_percent": 18, "fourth": null, "fourth_percent": 0, "nitrogen": 0}, "nominal_atomic_percent": {"Hf": 6.34, "Mg": 5.63, "O": 64.79, "Zr": 23.24}, "method": "One cell of this glass, which learned potentials quenched from the melt and DFT then relaxed. One cell's values scatter about the glass's. Springs kept the hot anions from pairing. So fast a quench leaves more disorder than a real glass has, and the composition may really crystallise or unmix. VASP then calculated the cells in r²SCAN+rVV10 at one k-point, without spin. A cell counts as relaxed if no force is over 0.15 eV/Å. A learned potential proposes how the ions follow a strain or a field, and directions in which it slides are pinned. That can leave one cell's modulus a fifth too high. The moduli are Voigt's averages, an upper bound. Neighbours are counted within 1.32 times the cation's usual distance to its three nearest anions, and their means are over the cations. The mean bond length averages each kind of bond's median. The formation energy is from the elements' crystals and molecules, whose runs had their own cutoff and k-meshes, with no correction. The electrons' responses are plain r²SCAN's. The spectrum is of independent electrons on a finer mesh, with the empty bands raised by HSE06's shift. Tauc's line is fitted where α is 30,000 to 200,000 per cm, and no gap is given where it ends well below the cells' lowest transitions. The index is at 633 nm, from ε∞ in a finite field, with that spectrum's dispersion.", "check_against_measurements": {"summary": "Against measurements on dense films and bulk glasses of oxides and oxynitrides, this method's mean error, and its root-mean-square error in a change, were: density 1% low and 5% (45 cases); Young's modulus 18% low and 21% (29 cases); index 1% high and 3% (34 cases); dielectric constant κ 3% low and 37% (76 cases); Tauc gap 13% low and 23% (31 cases, and 1 with no value). Over amorphous materials of all sorts, they were 1% high and 2% for 50 bond lengths, and 1% high and 13% for 53 coordination numbers. No formation energy or thermal conductivity was compared.", "properties": {"density": {"bar": "met", "least_change_taken_as_resolved": "12%"}, "Young's modulus": {"bar": "missed, with an error in a change of 21% (23% among films), against a bar of 11% and 64% for predicting no change", "least_change_taken_as_resolved": "26%"}, "refractive index": {"bar": "missed, with an error in a change of 4.1% among films, against a bar of 3.5% and 19% for predicting no change", "least_change_taken_as_resolved": "7%"}, "dielectric constant κ": {"bar": "missed, with an error in a change of 37% (45% among films), against a bar of 15% and 90% for predicting no change", "least_change_taken_as_resolved": "57%"}, "Tauc gap": {"bar": "missed, with an error in a change of 23%, against a bar of 9% and 39% for predicting no change", "least_change_taken_as_resolved": "26%"}, "mean bond length": {"bar": "missed, with an error in a change of 2.7% among films, against a bar of 2% and 22% for predicting no change", "least_change_taken_as_resolved": "4%"}, "mean coordination number": {"bar": "missed, with an error in a change of 13% (15% among films), against a bar of 10% and 69% for predicting no change", "least_change_taken_as_resolved": "17%"}}}, "known_limit": "In the comparison with measurements, five of nine films with much La or Zr had a calculated κ of 1.6 to 1.8 times the measured one, though two of LaLuO₃ had a third too little. So a rise in κ that comes from adding either may not be real.", "atoms_in_the_cell": {"Hf": 6, "Mg": 6, "O": 64, "Zr": 23}, "density_g_per_cm3": 5.731, "youngs_modulus_gpa": 131.429, "mean_coordination": 6.171, "mean_bond_length_angstrom": 2.121, "formation_energy_ev_per_atom": -3.551, "static_dielectric_constant": 19.915, "refractive_index": 2.088, "tauc_gap_ev": 5.255, "bulk_modulus_gpa": 122.081, "shear_modulus_gpa": 49.762, "electronic_dielectric_constant": 4.218, "hse06_gap_between_levels_at_gamma_ev": 5.091, "failures": [], "structure_from_the_learned_potential": {"cubic_cell_side_angstrom": 10.803, "positions_angstrom": {"Hf": [[7.34, 5.237, 7.702], [6.0, 3.042, 10.197], [1.8, 7.366, 2.783], [9.75, 0.373, 2.638], [5.853, 0.529, 6.748], [2.136, 10.523, 1.89]], "Mg": [[3.837, 2.207, 1.745], [4.48, 6.107, 10.106], [1.352, 8.452, 5.676], [8.291, 5.902, 10.702], [2.648, 8.726, 10.179], [8.154, 0.276, 8.966]], "O": [[0.064, 0.077, 0.747], [0.45, 3.659, 4.022], [10.031, 6.977, 10.092], [2.145, 1.612, 0.916], [5.122, 6.674, 1.31], [5.172, 2.392, 6.59], [1.255, 4.712, 6.627], [0.917, 0.899, 3.23], [4.09, 4.514, 5.796], [6.169, 10.037, 2.836], [7.799, 0.776, 7.031], [7.702, 7.832, 3.994], [4.579, 4.143, 0.425], [9.797, 2.485, 2.345], [1.74, 2.221, 8.346], [10.322, 2.236, 9.681], [7.596, 1.807, 9.942], [5.601, 5.282, 3.867], [9.05, 4.585, 8.419], [7.673, 4.077, 0.381], [2.803, 10.61, 9.45], [3.759, 9.9, 0.942], [10.074, 2.532, 6.315], [9.029, 0.785, 4.406], [8.16, 7.151, 1.458], [10.157, 0.011, 8.261], [2.381, 6.863, 9.761], [0.009, 6.831, 1.728], [1.512, 8.684, 1.197], [5.199, 2.981, 2.885], [5.925, 1.03, 4.666], [9.681, 9.19, 2.476], [7.539, 4.073, 5.936], [2.481, 9.194, 3.685], [6.023, 9.451, 5.863], [2.756, 3.572, 2.859], [4.96, 7.927, 3.812], [3.624, 4.938, 8.462], [4.598, 8.309, 9.486], [0.612, 7.591, 7.33], [0.882, 4.948, 9.066], [9.131, 5.291, 4.011], [2.544, 2.49, 5.766], [6.167, 10.322, 8.637], [3.021, 7.298, 6.303], [0.081, 4.09, 0.736], [8.132, 7.465, 7.837], [0.81, 10.434, 5.835], [3.537, 0.653, 3.214], [0.422, 7.397, 4.239], [8.658, 9.272, 9.854], [8.147, 0.921, 1.519], [5.391, 1.383, 0.791], [3.785, 10.688, 5.908], [4.604, 1.845, 9.119], [9.218, 9.193, 6.326], [6.254, 6.574, 6.417], [6.64, 6.3, 9.598], [0.606, 9.197, 9.661], [6.368, 9.165, 0.416], [2.441, 5.894, 1.434], [7.518, 2.832, 3.637], [2.963, 6.004, 3.883], [6.085, 3.978, 8.482]], "Zr": [[9.414, 7.033, 3.237], [8.998, 2.625, 0.385], [7.499, 8.188, 5.927], [6.579, 8.323, 9.438], [3.607, 3.09, 7.713], [4.579, 6.503, 5.262], [2.221, 0.739, 4.975], [9.69, 0.459, 6.258], [10.169, 8.708, 0.513], [0.928, 0.592, 9.564], [4.721, 10.742, 10.181], [0.901, 5.846, 0.046], [4.331, 5.037, 2.265], [5.874, 3.396, 4.868], [10.764, 3.494, 8.062], [4.661, 9.895, 4.181], [0.975, 2.93, 2.108], [6.392, 8.043, 2.099], [6.491, 1.281, 2.659], [9.952, 8.539, 8.248], [9.173, 3.409, 4.55], [2.144, 4.302, 4.868], [2.097, 6.211, 7.838]]}}, "structure_relaxed_by_dft": {"cubic_cell_side_angstrom": 10.792, "positions_angstrom": {"Hf": [[7.332, 5.22, 7.7], [5.995, 3.022, 10.18], [1.801, 7.366, 2.791], [9.745, 0.37, 2.628], [5.827, 0.525, 6.755], [2.141, 10.508, 1.885]], "Mg": [[3.835, 2.214, 1.725], [4.471, 6.114, 10.078], [1.357, 8.457, 5.674], [8.269, 5.889, 10.697], [2.639, 8.717, 10.17], [8.142, 0.27, 8.954]], "O": [[0.064, 0.068, 0.759], [0.459, 3.628, 4.026], [10.019, 6.972, 10.082], [2.138, 1.613, 0.908], [5.12, 6.662, 1.297], [5.168, 2.394, 6.547], [1.233, 4.717, 6.612], [0.918, 0.896, 3.219], [4.084, 4.526, 5.798], [6.172, 10.027, 2.829], [7.78, 0.772, 7.012], [7.692, 7.82, 3.994], [4.563, 4.103, 0.424], [9.794, 2.484, 2.34], [1.752, 2.228, 8.351], [10.324, 2.229, 9.683], [7.598, 1.81, 9.923], [5.59, 5.286, 3.864], [9.023, 4.542, 8.451], [7.631, 4.068, 0.395], [2.805, 10.606, 9.488], [3.778, 9.875, 0.972], [10.061, 2.526, 6.323], [9.027, 0.815, 4.395], [8.161, 7.161, 1.445], [10.13, 0.017, 8.257], [2.384, 6.86, 9.755], [0.017, 6.833, 1.73], [1.515, 8.675, 1.195], [5.192, 2.984, 2.878], [5.93, 1.008, 4.66], [9.677, 9.177, 2.487], [7.543, 4.077, 5.933], [2.471, 9.199, 3.681], [6.009, 9.441, 5.86], [2.756, 3.566, 2.862], [4.943, 7.926, 3.793], [3.61, 4.942, 8.46], [4.594, 8.308, 9.48], [0.612, 7.595, 7.323], [0.87, 4.956, 9.058], [9.142, 5.27, 3.989], [2.544, 2.493, 5.775], [6.18, 10.281, 8.617], [3.018, 7.304, 6.303], [0.062, 4.101, 0.737], [8.134, 7.433, 7.831], [0.812, 10.431, 5.834], [3.541, 0.669, 3.208], [0.422, 7.392, 4.245], [8.636, 9.259, 9.845], [8.139, 0.933, 1.519], [5.388, 1.378, 0.779], [3.781, 10.695, 5.905], [4.649, 1.789, 9.059], [9.204, 9.182, 6.324], [6.243, 6.564, 6.425], [6.625, 6.276, 9.583], [0.602, 9.197, 9.653], [6.352, 9.159, 0.405], [2.435, 5.88, 1.443], [7.505, 2.836, 3.628], [2.957, 6.006, 3.886], [6.045, 3.973, 8.461]], "Zr": [[9.408, 7.028, 3.234], [8.989, 2.639, 0.383], [7.487, 8.178, 5.926], [6.59, 8.306, 9.419], [3.632, 3.095, 7.702], [4.573, 6.513, 5.261], [2.215, 0.75, 4.964], [9.671, 0.458, 6.255], [10.148, 8.7, 0.515], [0.932, 0.601, 9.562], [4.744, 10.692, 10.185], [0.899, 5.849, 0.05], [4.327, 5.027, 2.251], [5.878, 3.412, 4.855], [10.763, 3.49, 8.058], [4.662, 9.903, 4.173], [0.975, 2.932, 2.103], [6.379, 8.045, 2.096], [6.483, 1.289, 2.657], [9.942, 8.533, 8.243], [9.173, 3.384, 4.543], [2.146, 4.298, 4.864], [2.081, 6.208, 7.828]]}}, "run_times": ["melt and quench on the learned potential PET-MAD-S 1.6 (with VASP's single points, to correct its pressure), 6 runs (99 to 102 atoms): 5,259 to 8,126 s each on 4 vCPUs (AMD EPYC).", "r²SCAN+rVV10 relaxation in VASP, 6 runs (99 to 102 atoms): 288 to 765 s each on 16 vCPUs (AMD EPYC, Intel Xeon).", "r²SCAN response to a field in VASP, 4 runs (99 to 102 atoms): 1,018 to 1,436 s each on 16 vCPUs (AMD EPYC, Intel Xeon).", "r²SCAN+rVV10 force constants in VASP, 4 runs (99 to 102 atoms): 450 to 854 s each on 16 vCPUs (AMD EPYC, Intel Xeon).", "r²SCAN+rVV10 elastic constants in VASP, 6 runs (99 to 102 atoms): 605 to 1,125 s each on 16 vCPUs (AMD EPYC, Intel Xeon).", "HSE06 levels in VASP, 4 runs (99 to 102 atoms): 160 to 357 s each on 16 vCPUs (Intel Xeon).", "r²SCAN optical spectrum in VASP, 4 runs (99 to 102 atoms): 470 to 634 s each on 16 vCPUs (AMD EPYC, Intel Xeon)."]}